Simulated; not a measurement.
{"material": "amorphous SiO₂/largely crystalline HfO₂ with an oxide layer of U", "family": "dipole layers between amorphous silica and largely crystalline hafnia", "design": {"dopant": "U", "codopant": null, "share": 50}, "added_cations_1e14_per_cm2": {"U": 7.26}, "method": "Learned potentials made this structure. NEP89 quenched the two films, and PET-MAD relaxed them, and then, with every mass set to 25 u, melted the middle of the stack at 5000 K, held it at 3200 K for 4.5 ps, cooled it to 1400 K in 9 ps and then to 100 K, and relaxed it. r²SCAN at 500 eV (PAW, Γ point, dipole correction) then relaxed it for up to 12 steps, towards 0.12 eV/Å. Atoms tagged 0 stayed where the potentials put them, and those tagged 2 moved as one body. The undoped stacks' and crystalline oxides' values were calculated beforehand in the DFT code, with the same PAW files. A threshold shift is the vacuum step of a blank, which is the same stack with a layer of HfO₂, less this stack's.", "check_against_measurements": "This method missed its check: for six elements, differences between mean shifts were 0.32 V off, where 0.25 was allowed and predicting no change gives 0.44. That supports a large change's direction, and not its size. The other quantities are unchecked. No measured shift was compared for U.", "limits": "There is no silicon channel, gate metal or fixed charge, and the layer was put at the interface by hand. The potentials have no explicit long-range electrostatics. PET-MAD's energies favour large dipoles more than r²SCAN's do, so it probably exaggerates differences between layers. The slab's free faces can set its gap. The melt's height is fixed by an assumed volume for each oxide, which the added thickness mostly repeats.", "note": "This is one small glass. Its step scatters from glass to glass by 0.6 to 1.2 V, depending on the layer, so only the mean of many is a prediction. A state's shares are as the DFT code divides it among the atoms, and another division would give other shares.", "zero_of_the_shifts": "The blank only adds HfO₂ to HfO₂, which should shift nothing, yet its vacuum step lies 0.26 ± 0.05 V from that of the stack with no layer, for an unknown cause. So the zero of these shifts is unsure by about that much, and those from the blank were mostly more negative than the measured ones.", "threshold_shift_of_all_cells_V": {"mean": -0.264, "standard_error": 0.067, "cells": 119, "mean_from_the_stack_with_no_layer": -0.005}, "r2SCAN": {"vacuum_step_hafnia_less_silica_eV": -0.942, "slab_gap_eV": 1.552, "highest_filled_state_shares": {"O": 0.72, "Si": 0.01, "Hf": 0.02, "U": 0.25}, "lowest_empty_state_shares": {"O": 0.1, "Si": 0.0, "Hf": 0.0, "U": 0.9}, "threshold_shift_V": -0.16, "largest_force_left_eV_per_angstrom": 0.108, "dopants": {"U": {"effective_coordination_number": 4.2, "oxygen_bond_angstrom": 1.98, "share_of_its_oxygens_on_Si": 0.29, "share_of_its_oxygens_on_Hf": 0.39}}, "Si_O_Si_bridges": 41, "oxygens_on_one_Si": 13, "O_O_bonds": 0}, "structure_from_the_learned_potentials": {"cell_angstrom": [10.5, 10.5, 31.0], "elements": "O Si O Si O O Si Si O Si O Si O O O O Si O O O O Si Si O O O Si O O O O O Si O O O O Si O O O O Si O O Si Si Si O O O Si O O Si O O O O O O Si Si O O O O O Si Si Si Si O O O O O Hf O Hf O Hf O O O O Hf O O O Hf O O O Hf Hf O O O O O Hf O O O Hf O O O O O Hf Hf Hf Hf Hf Hf O O Hf O O O O Hf Hf O Hf O O Hf O Hf O O O O Hf Hf Hf O O O O U O O O U O U O O O U O U O O O O O O O O O O O U O O O U U O O", "tags": "11000111100000111010100001100110101010001001010000001100100111111111110012121112111122121221121111122122122212211212212221221212222211112212121111111111111111111111111111111111", "positions_angstrom": [[9.63, 1.096, 10.011], [6.848, 1.158, 10.809], [5.775, 4.204, 5.755], [0.482, 7.724, 6.398], [7.397, 4.171, 7.765], [3.014, 3.815, 10.169], [3.991, 0.818, 12.007], [3.793, 7.396, 11.869], [9.565, 2.572, 13.844], [7.151, 4.893, 6.318], [1.87, 5.605, 8.633], [2.647, 4.184, 8.644], [4.549, 8.046, 6.656], [10.038, 4.964, 7.629], [6.96, 2.458, 9.84], [5.101, 7.574, 11.007], [6.197, 6.7, 10.096], [0.224, 9.252, 5.854], [7.506, 7.677, 9.965], [6.677, 8.81, 7.769], [3.111, 2.174, 12.286], [1.114, 0.074, 6.306], [10.056, 5.0, 5.998], [2.691, 8.866, 8.559], [0.391, 0.531, 7.674], [10.346, 5.839, 10.198], [2.156, 3.006, 11.273], [0.072, 7.45, 7.974], [1.223, 1.496, 5.525], [8.936, 4.461, 11.878], [7.856, 6.787, 12.93], [8.544, 4.627, 5.494], [2.434, 9.26, 10.108], [0.797, 4.043, 5.518], [4.12, 10.433, 13.343], [3.434, 2.932, 5.809], [6.868, 10.257, 9.997], [5.918, 7.465, 7.287], [4.088, 4.281, 7.908], [10.306, 6.548, 5.516], [4.867, 3.868, 18.112], [8.363, 1.619, 7.859], [0.286, 5.98, 8.654], [6.987, 2.91, 13.485], [2.669, 10.062, 6.36], [9.492, 3.608, 15.146], [9.507, 0.617, 8.482], [7.537, 9.067, 9.114], [5.611, 6.534, 8.579], [2.092, 7.518, 6.346], [8.942, 9.605, 8.586], [4.738, 3.371, 6.712], [7.997, 1.18, 11.941], [1.42, 1.861, 10.436], [7.131, 2.637, 8.249], [1.788, 3.089, 7.771], [8.684, 4.99, 14.66], [5.706, 2.26, 7.482], [6.842, 6.506, 6.35], [1.258, 4.437, 18.492], [2.536, 7.9, 11.051], [8.147, 1.769, 13.433], [3.579, 10.208, 14.888], [6.362, 5.336, 10.891], [1.1, 4.07, 11.889], [0.931, 9.773, 10.298], [5.43, 1.311, 11.538], [3.438, 10.339, 10.794], [0.412, 0.694, 10.902], [10.4, 5.155, 11.683], [1.808, 2.898, 6.134], [3.081, 8.616, 6.994], [4.22, 0.747, 19.353], [1.882, 9.047, 25.502], [8.91, 0.067, 21.88], [5.383, 9.045, 25.498], [0.336, 8.213, 20.054], [0.056, 6.752, 21.357], [0.433, 3.927, 15.696], [3.634, 2.648, 25.064], [1.871, 0.597, 21.706], [3.698, 1.486, 21.249], [9.636, 8.945, 13.338], [5.353, 5.436, 21.862], [3.636, 4.117, 23.673], [7.135, 4.116, 23.682], [4.51, 1.751, 17.546], [1.892, 6.604, 25.447], [5.666, 2.522, 21.098], [0.132, 4.12, 23.686], [7.132, 2.643, 25.069], [1.875, 5.992, 21.805], [5.272, 0.086, 21.82], [8.882, 6.603, 25.454], [7.102, 7.907, 17.486], [0.024, 1.275, 21.229], [9.982, 5.775, 19.638], [3.928, 5.891, 19.696], [3.289, 3.234, 20.6], [1.886, 3.796, 25.494], [7.137, 1.391, 23.483], [5.072, 9.356, 19.889], [3.641, 6.645, 23.488], [0.125, 1.394, 23.488], [9.209, 2.62, 18.392], [5.386, 5.234, 23.97], [0.13, 9.366, 23.688], [7.136, 6.644, 23.492], [5.67, 6.528, 16.559], [3.631, 9.365, 23.682], [8.881, 3.794, 25.502], [8.952, 9.116, 20.025], [3.702, 6.908, 21.319], [3.634, 7.896, 25.075], [4.954, 4.247, 20.124], [0.132, 7.899, 25.082], [8.883, 5.235, 23.978], [1.712, 9.428, 17.874], [5.384, 1.351, 25.434], [7.133, 7.896, 25.078], [3.632, 1.39, 23.482], [3.328, 8.615, 20.427], [7.135, 9.363, 23.684], [5.384, 6.601, 25.448], [7.139, 6.607, 21.257], [0.131, 2.647, 25.072], [10.391, 6.485, 17.008], [5.384, 10.479, 23.965], [0.135, 6.646, 23.496], [8.881, 9.046, 25.506], [1.881, 10.482, 23.971], [5.38, 3.793, 25.495], [4.065, 6.731, 15.4], [5.625, 7.917, 21.278], [9.915, 0.395, 19.551], [2.574, 6.714, 16.793], [1.881, 1.355, 25.439], [8.881, 10.483, 23.972], [7.032, 1.12, 21.379], [1.886, 5.236, 23.972], [3.308, 4.726, 15.452], [8.879, 1.352, 25.445], [7.156, 10.333, 19.832], [3.676, 6.764, 13.261], [8.389, 1.066, 17.601], [5.467, 3.083, 15.784], [4.356, 0.566, 15.993], [8.084, 7.74, 15.566], [9.436, 7.193, 14.329], [5.457, 8.756, 18.086], [2.213, 4.463, 16.99], [0.279, 8.53, 15.443], [7.727, 5.377, 17.437], [3.809, 8.652, 15.2], [10.44, 0.022, 14.517], [0.339, 3.163, 20.681], [0.74, 7.978, 17.608], [8.968, 5.325, 21.882], [8.493, 2.489, 21.094], [10.187, 0.66, 16.364], [7.504, 7.551, 19.436], [8.326, 0.495, 14.412], [9.172, 8.752, 17.997], [6.596, 2.014, 17.941], [7.124, 4.847, 20.031], [1.983, 0.107, 14.77], [5.836, 5.358, 14.201], [0.112, 6.271, 12.861], [9.137, 4.081, 20.071], [7.426, 10.127, 16.901], [0.313, 0.624, 12.492], [8.314, 2.919, 16.051], [7.174, 4.914, 12.885], [6.53, 4.294, 16.594], [2.724, 2.487, 17.188], [8.78, 7.847, 21.634]]}, "structure_after_r2SCAN": {"cell_angstrom": [10.5, 10.5, 31.0], "elements": "O Si O Si O O Si Si O Si O Si O O O O Si O O O O Si Si O O O Si O O O O O Si O O O O Si O O O O Si O O Si Si Si O O O Si O O Si O O O O O O Si Si O O O O O Si Si Si Si O O O O O Hf O Hf O Hf O O O O Hf O O O Hf O O O Hf Hf O O O O O Hf O O O Hf O O O O O Hf Hf Hf Hf Hf Hf O O Hf O O O O Hf Hf O Hf O O Hf O Hf O O O O Hf Hf Hf O O O O U O O O U O U O O O U O U O O O O O O O O O O O U O O O U U O O", "tags": "11000111100000111010100001100110101010001001010000001100100111111111110012121112111122121221121111122122122212211212212221221212222211112212121111111111111111111111111111111111", "positions_angstrom": [[9.614, 1.095, 10.011], [6.807, 1.143, 10.783], [5.775, 4.204, 5.755], [0.482, 7.724, 6.398], [7.397, 4.171, 7.765], [2.995, 3.81, 10.171], [3.955, 0.826, 11.982], [3.746, 7.296, 11.828], [9.5, 2.45, 13.831], [7.151, 4.893, 6.318], [1.87, 5.605, 8.633], [2.647, 4.184, 8.644], [4.549, 8.046, 6.656], [10.038, 4.964, 7.629], [6.95, 2.458, 9.839], [5.066, 7.534, 11.001], [6.191, 6.703, 10.091], [0.224, 9.252, 5.854], [7.494, 7.686, 9.979], [6.677, 8.81, 7.769], [3.093, 2.188, 12.288], [1.114, 0.074, 6.306], [10.056, 5.0, 5.998], [2.691, 8.866, 8.559], [0.391, 0.531, 7.674], [10.337, 5.838, 10.2], [2.131, 3.015, 11.282], [0.072, 7.45, 7.974], [1.223, 1.496, 5.525], [8.918, 4.397, 11.836], [7.753, 6.699, 12.927], [8.544, 4.627, 5.494], [2.419, 9.267, 10.098], [0.797, 4.043, 5.518], [4.07, 10.421, 13.299], [3.434, 2.932, 5.809], [6.827, 10.256, 9.958], [5.918, 7.465, 7.287], [4.088, 4.281, 7.908], [10.306, 6.548, 5.516], [4.578, 3.752, 17.977], [8.363, 1.619, 7.859], [0.286, 5.98, 8.654], [6.924, 2.828, 13.485], [2.669, 10.062, 6.36], [9.39, 3.498, 15.131], [9.507, 0.617, 8.482], [7.537, 9.067, 9.114], [5.611, 6.534, 8.579], [2.092, 7.518, 6.346], [8.942, 9.605, 8.586], [4.738, 3.371, 6.712], [7.952, 1.125, 11.912], [1.384, 1.868, 10.459], [7.131, 2.637, 8.249], [1.788, 3.089, 7.771], [8.62, 4.88, 14.588], [5.706, 2.26, 7.482], [6.842, 6.506, 6.35], [1.106, 4.457, 18.374], [2.512, 7.924, 11.069], [8.071, 1.682, 13.414], [3.482, 10.076, 14.794], [6.352, 5.32, 10.854], [1.082, 4.084, 11.895], [0.91, 9.768, 10.261], [5.394, 1.314, 11.511], [3.402, 10.374, 10.756], [0.394, 0.675, 10.89], [10.364, 5.146, 11.683], [1.808, 2.898, 6.134], [3.081, 8.616, 6.994], [3.938, 0.621, 19.258], [1.495, 8.94, 25.382], [8.547, -0.019, 21.751], [4.995, 8.938, 25.378], [-0.02, 8.096, 19.988], [-0.314, 6.617, 21.26], [0.327, 3.8, 15.696], [3.246, 2.54, 24.944], [1.478, 0.532, 21.563], [3.328, 1.368, 21.132], [9.514, 8.846, 13.331], [4.966, 5.324, 21.738], [3.248, 4.01, 23.553], [6.747, 4.009, 23.562], [4.327, 1.584, 17.48], [1.504, 6.497, 25.326], [5.287, 2.42, 21.023], [-0.255, 4.013, 23.565], [6.745, 2.536, 24.948], [1.502, 5.886, 21.678], [4.905, -0.042, 21.691], [8.495, 6.496, 25.333], [6.812, 7.882, 17.378], [-0.356, 1.234, 21.132], [9.659, 5.669, 19.482], [3.573, 5.775, 19.566], [2.918, 3.106, 20.457], [1.499, 3.688, 25.374], [6.749, 1.284, 23.362], [4.727, 9.226, 19.774], [3.254, 6.538, 23.368], [-0.262, 1.287, 23.367], [9.11, 2.504, 18.252], [4.998, 5.127, 23.85], [-0.257, 9.258, 23.568], [6.748, 6.536, 23.371], [5.515, 6.428, 16.466], [3.244, 9.258, 23.561], [8.493, 3.687, 25.382], [8.607, 9.001, 19.961], [3.326, 6.796, 21.193], [3.247, 7.789, 24.954], [4.58, 4.129, 20.026], [-0.255, 7.792, 24.961], [8.495, 5.128, 23.858], [1.459, 9.182, 17.842], [4.997, 1.244, 25.314], [6.746, 7.788, 24.958], [3.244, 1.283, 23.362], [2.976, 8.505, 20.3], [6.748, 9.256, 23.564], [4.997, 6.494, 25.327], [6.759, 6.508, 21.161], [-0.256, 2.54, 24.952], [10.026, 6.398, 16.716], [4.996, 10.372, 23.845], [-0.253, 6.539, 23.376], [8.493, 8.939, 25.386], [1.494, 10.375, 23.851], [4.993, 3.686, 25.374], [3.898, 6.59, 15.303], [5.257, 7.805, 21.171], [9.584, 0.294, 19.453], [2.335, 6.568, 16.617], [1.494, 1.248, 25.318], [8.494, 10.376, 23.852], [6.646, 1.008, 21.27], [1.498, 5.129, 23.852], [3.309, 4.559, 15.41], [8.492, 1.245, 25.325], [6.827, 10.227, 19.717], [3.613, 6.519, 13.144], [8.234, 0.969, 17.579], [5.293, 2.816, 15.694], [4.215, 0.356, 15.972], [7.873, 7.689, 15.472], [9.309, 7.119, 14.353], [5.16, 8.706, 17.937], [2.144, 4.319, 16.929], [0.134, 8.51, 15.452], [7.51, 5.064, 17.419], [3.707, 8.502, 14.978], [10.342, -0.046, 14.476], [-0.073, 3.158, 20.6], [0.444, 7.767, 17.562], [8.6, 5.197, 21.732], [8.094, 2.375, 20.848], [10.043, 0.593, 16.292], [7.155, 7.451, 19.322], [8.218, 0.396, 14.376], [8.893, 8.635, 17.914], [6.438, 2.023, 17.917], [6.749, 4.748, 19.942], [1.888, -0.037, 14.692], [5.808, 5.184, 14.157], [0.035, 6.241, 12.889], [8.739, 4.006, 19.888], [7.186, 10.112, 16.852], [0.286, 0.542, 12.478], [8.167, 2.804, 15.978], [7.132, 4.811, 12.816], [6.303, 4.085, 16.485], [2.541, 2.303, 17.145], [8.403, 7.734, 21.545]]}, "run_times": ["melt and quench of 2 cells with the learned potential PET-MAD, 64 runs (176 atoms): 2,322 to 5,152 s each on 4 vCPUs (AMD EPYC, Intel Xeon).", "r²SCAN relaxation, 127 runs (176 atoms): 468 to 9,899 s each on 16 vCPUs (AMD EPYC, Intel Xeon).", "HSE06 single point, 4 runs (176 atoms): 691 to 1,403 s each on 16 vCPUs (AMD EPYC, Intel Xeon)."]}